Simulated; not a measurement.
{"step": "CH3C(CH2)NCHCHN* → CH2C(CH2)NCHCHN* + H*", "face": "NiAl(100)", "about": "Part of a network of reactions for the thermal atomic layer deposition of NiAl on itself. The slab was cut from the crystal at rev-vdW-DF2's lattice (a = 2.881 Å), and is 8.6 Å thick, with its lowest 57% of atoms held and Al outermost. In rev-vdW-DF2 its surface energy is 26% above that of the lowest face that was tried, (110), at chemical potentials midway between those of the film's equilibria with its two neighbouring solids. In rev-vdW-DF2's tests of this slab with Cl, CO and an adatom, a finer k-mesh than the energies' moved an energy of adsorption by up to 0.02 eV (1.4%), a wider cell (where the site was the same) by 0.007 eV (0.4%), and more held layers by 0.03 eV (1.9%), where the percentages are of those energies' mean size.", "method": "Plane-wave PAW DFT in our DFT code. rev-vdW-DF2 made the structures and vibrations, from starts that learned potentials proposed, and r²SCAN+rVV10, optB88-vdW and RPBE are single points on those structures. optB88-vdW is close kin to rev-vdW-DF2, so their agreement shows little, and RPBE has no dispersion, so it binds large fragments too weakly. A star marks what is adsorbed. Each fragment is alone in its cell on a clean face, where a film that grows is crowded and rough. Energies are electronic, with no zero-point energy unless they say so. The slab is Al48Ni36, with its lowest 48 atoms held, in a cell of 1.00 nm² by 27.5 Å, with a dipole correction. Its k-mesh is 2×2 shifted for structures and 3×3 shifted for energies, which are extrapolated from a Gaussian smearing of 0.2 eV. Each energy had a search for lower electronic states. rev-vdW-DF2's also tested for a magnet, and the other methods have spin only where it found one. Wavenumbers are with the slab held still, so by the reduced mass the stretch of a bond to one of its atoms is too low, by up to about half where that atom is much the lighter. Reactants and products are each at their lowest found, and apart, from runs that aren't among those timed here. Atoms count as bonded within 1.22 times the sum of their covalent radii plus 0.1 Å, and hollows of different stacking aren't told apart.", "search": "The learned potential PET-MAD began 18 scans and 40 guesses with the bonds half made, and refined the lowest, which it also tried at 24 other places. Another learned potential climbed from 32 copies of the lowest tops. DFT tried 4 of the lowest paths, and a lower one may exist. Moves between sites and conformers are taken to be faster than the step. One calculator jumped between all these structures, which is the likely cause of any warning on its trajectory's energy.", "known_errors": ["Against 15 barriers of small molecules on Ru, Rh, Ir and NiAl, derived from measurements (three are those of functionals that match molecular beams, one of them RPBE), the mean absolute error was 0.41 eV (46% of the mean size) in rev-vdW-DF2, 0.50 (55%) in r²SCAN+rVV10, 0.35 (39%) in optB88-vdW and 0.16 (18%) in RPBE. On average rev-vdW-DF2 put the 7 from the gas 0.56 eV (77%) too low, the 5 splittings on the surface 0.29 eV (31%) too low and the 3 recombinations 0.28 eV (22%) too high. In rev-vdW-DF2, 29 differences between them of over 0.2 eV (0.87 on average) were 58% off, and 86% had the right sign. So rev-vdW-DF2 missed our pass mark (0.2 eV and 25%, with differences under 50% off and 85% right in sign). RPBE met it. Trends between faces are barely tested. No measured case had a halogen, a precursor or a large ligand, or was on Mo or a silicide.", "A random 162 steps were searched again on PET-MAD alone, about three times as hard and from another seed. In rev-vdW-DF2 its top was over 0.1 eV lower (about 14% of a typical barrier) in 24, and that much higher in 11. Only 10 of the lower ones were converged saddles that lead to the products, and those were at most 0.5 eV lower.", "As a test of the program alone, VASP made r²SCAN+rVV10 single points on the same structures for 1099 steps of smaller fragments without spin. Its barriers differed from our DFT code's by a mean 0.004 eV (0.6% of their mean size), and by at most 0.03."], "outcome": "The top is a saddle that was converged on DFT's forces, with a negative curvature along its mode. DFT relaxations from its two sides gave the structures before and after it. Those could stop at 0.05 eV/Å, so either may be a shelf and no true minimum.", "top_above_the_reactants_eV": {"rev-vdW-DF2": 1.08, "r²SCAN+rVV10": 1.09, "optB88-vdW": 1.14, "RPBE": 1.1, "range": "0.06 eV, 5% of their mean size (0.06 eV without RPBE)"}, "reaction_energy_eV": {"rev-vdW-DF2": -0.49, "r²SCAN+rVV10": -0.65, "optB88-vdW": -0.46, "RPBE": -0.41, "range": "0.24 eV, 48% of their mean size (0.19 eV without RPBE)", "signs": "agree"}, "rates": {"about": "By transition-state theory, at kT/h over the highest in free energy of the top and the two sides, with no tunnelling, diffusion or count of equivalent paths. Where two fragments meet, a constant is per site, and is to be multiplied by both coverages. The adsorbate's atoms vibrate harmonically on a rigid slab, with imaginary modes and those under 50 cm⁻¹ raised to that, which understates the entropy of what is loosely bound.", "°C": [200, 300, 400], "forward": {"rev-vdW-DF2_zero_point_change_to_the_top_eV": -0.14, "rev-vdW-DF2_prefactor_over_the_top_at_300_°C_per_s": "3.8e+12", "log10_rate_constant_per_s": {"rev-vdW-DF2": [2.6, 4.3, 5.6], "r²SCAN+rVV10": [2.4, 4.2, 5.5], "optB88-vdW": [1.9, 3.8, 5.2], "RPBE": [2.3, 4.1, 5.4], "range": [0.7, 0.5, 0.4], "range_without_RPBE": [0.7, 0.5, 0.4]}}, "backward": {"rev-vdW-DF2_zero_point_change_to_the_top_eV": -0.06, "rev-vdW-DF2_prefactor_over_the_top_at_300_°C_per_s": "1.0e+13", "log10_rate_constant_per_s": {"rev-vdW-DF2": [-3.1, -0.3, 1.7], "r²SCAN+rVV10": [-5.0, -1.8, 0.5], "optB88-vdW": [-3.4, -0.5, 1.5], "RPBE": [-2.4, 0.3, 2.2], "range": [2.6, 2.1, 1.7], "range_without_RPBE": [1.9, 1.5, 1.2]}}}, "in_rev-vdW-DF2": {"apart": {"CH3C(CH2)NCHCHN*": "C to 1 Al (×2); N to 2 Al (×2)", "CH2C(CH2)NCHCHN*": "C to 1 Al (×4); N to 1 Al; N to 2 Al", "H*": "H to 1 Al"}, "along_the_path": {"before": {"eV_against_the_top_on_the_structures_mesh": -0.86, "parting_C5–H6_Å": 1.11, "bonded": "C to 1 Al (×3); N to 1 Al; N to 2 Al"}, "top": {"eV_against_the_top_on_the_structures_mesh": 0.0, "parting_C5–H6_Å": 1.71, "bonded": "C to 1 Al (×3); H to 1 Al; N to 1 Al; N to 2 Al"}, "after": {"eV_against_the_top_on_the_structures_mesh": -0.46, "parting_C5–H6_Å": 3.37, "bonded": "C to 1 Al (×3); H to 1 Al; N to 1 Al; N to 2 Al"}}, "at_the_top": {"bonds_to_the_slab_Å": {"C1–Al(s)": [2.06], "H6–Al(s)": [1.75], "N9–Al(s)": [1.97], "C10–Al(s)": [2.25], "C12–Al(s)": [2.5], "N14–Al(s)": [1.91, 1.94]}, "own_bonds_Å": {"C1–C4": 1.47, "C4–C5": 1.4, "C4–N9": 1.38, "N9–C10": 1.43, "C10–C12": 1.42, "C12–N14": 1.34}, "bader_charge_e": -3.29, "bader_charges_e": {"C1": -0.58, "C4": 0.42, "C5": -0.06, "N9": -1.35, "C10": -0.06, "C12": 0.47, "N14": -1.75}, "work_function_eV": {"clean": 4.22, "with_it": 4.0}, "largest_move_of_a_slab_atom_Å": 0.19, "wavenumbers_cm-1": "755i 122 145 189 246 277 306 354 368 409 421 441 499 520 567 626 656 725 747 764 820 863 922 977 983 1016 1031 1081 1170 1306 1346 1365 1398 1417 1459 1498 2880 2932 3019 3073 3085 3158", "structure_Å": "C1 0.00 0.00 2.06; H2 0.79 -0.43 2.69; H3 0.10 1.10 2.05; C4 -1.33 -0.44 2.48; C5 -1.41 -1.64 3.19; H6 -1.46 -2.65 1.81; H7 -2.32 -2.05 3.63; H8 -0.48 -2.02 3.63; N9 -2.41 0.15 1.85; C10 -3.68 -0.47 2.06; H11 -3.68 -1.32 2.74; C12 -4.95 0.16 2.01; H13 -5.72 -0.50 2.44; N14 -5.38 1.25 1.36; Al(s) 0.22 -0.55 0.08; Al(s) -1.44 -3.02 0.10; Al(s) -2.22 0.97 0.07; Al(s) -3.86 -1.37 0.00; Al(s) -6.34 0.36 -0.06; Al(s) -4.71 2.51 0.09"}}, "run_times": ["a search for a fragment's poses with the learned potential PET-MAD (98 atoms): 874 s on 16 vCPUs (AMD EPYC).", "a search for a step's saddles with the learned potential PET-MAD (98 atoms): 1,352 s on 16 vCPUs (AMD EPYC).", "rev-vdW-DF2 search for a saddle and its ends in our DFT code, with the learned potential PET-MAD choosing the steps, 2 runs (98 atoms): 533 to 1,068 s each on 16 vCPUs (Intel Xeon).", "rev-vdW-DF2 relaxation of a slab in our DFT code (84 atoms): 53 s on 16 vCPUs (Intel Xeon).", "rev-vdW-DF2 single point on a slab in our DFT code, with a search for lower electronic states, 3 runs (84 to 98 atoms): 37 to 262 s each on 16 vCPUs (AMD EPYC, Intel Xeon).", "r²SCAN+rVV10 single point on a slab in our DFT code, with a search for lower electronic states, 2 runs (84 to 98 atoms): 130 to 205 s each on 16 vCPUs (AMD EPYC, Intel Xeon).", "optB88-vdW single point on a slab in our DFT code, with a search for lower electronic states, 2 runs (84 to 98 atoms): 73 to 174 s each on 16 vCPUs (Intel Xeon).", "RPBE single point on a slab in our DFT code, with a search for lower electronic states, 2 runs (84 to 98 atoms): 36 to 44 s each on 16 vCPUs (AMD EPYC, Intel Xeon).", "searches for saddles and their ends with a learned potential, and not DFT (98 atoms): 15 s on one shared H100.", "rev-vdW-DF2 force constants of an adsorbate by finite differences in our DFT code, 3 runs (98 atoms): 453 to 1,243 s each on 16 vCPUs (Intel Xeon)."]}